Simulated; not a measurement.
{"formula": "Hf2TiRh3", "space_group": "Immm", "property": "electric field gradients and quadrupole couplings", "method": {"name": "r²SCAN", "program": "dft", "known_error": "In our tests on 74 crystals, 83 quadrupole couplings of various elements lay typically 10% from the measured ones, and within 25% four times in five, though small ones can be far off."}, "notes": ["The gradients are for atoms at rest. Vzz is the tensor's principal value of largest size. A coupling is the size of eQVzz/h, for the isotope's tabulated quadrupole moment Q (Stone, IAEA, INDC(NDS)-0833, 2021). A site's number counts its element's sites in the structure's order.", "Spin–orbit coupling is left out, which can move the gradients at and beside Hf. In our tests it moved some heavy elements' by next to nothing, and Bi's in Bi₂Se₃ by over half."], "caution": "Some of these results are doubtful; see the notes after them.", "values": {"sites": {"Hf": {"Vzz_1e21_V_per_m2": 7.79, "asymmetry": 0.64, "isotope": "177Hf", "quadrupole_coupling_size_MHz": 635, "highest_NQR_line_MHz": 130}, "Ti": {"Vzz_1e21_V_per_m2": -1.84, "asymmetry": 0.87, "Vzz_axis": "along c", "isotope": "49Ti", "quadrupole_coupling_size_MHz": 11.0, "highest_NQR_line_MHz": 2.17}, "Rh1": {"Vzz_1e21_V_per_m2": -8.1, "asymmetry": 0.07}, "Rh2": {"Vzz_1e21_V_per_m2": 5.41, "asymmetry": 0.29}}}, "structure": {"cell": {"a": 3.144, "b": 4.334, "c": 14.681}, "sites": [["Hf", "4i", 0, 0, 0.3262], ["Ti", "2b", 0, 0.5, 0.5], ["Rh", "2d", 0.5, 0, 0.5], ["Rh", "4i", 0, 0, 0.1394]], "relaxed_in": "r²SCAN", "starting_structure": "a guess, made by putting other elements into another crystal's structure, and relaxing or resizing it with learned potentials"}, "ground_state": {"method": "r²SCAN", "program": "dft", "energy_above_hull_meV_per_atom": 0, "magnetic_order": "none"}, "notes_on_the_results": {"notes": ["At Hf, Rh1 and Rh2, a coarser mesh of k-points may change the gradient by up to a quarter, or by 0.04 × 10²¹ V/m² where it is small.", "Where the asymmetry is near 1, Vzz's sign and axis say little."]}, "run_times": {"this_property": ["r²SCAN single point with electric field gradients (6 atoms, 4,500 k-points): 25 s on 16 vCPUs (AMD EPYC).", "r²SCAN single point with electric field gradients (6 atoms, 1,875 k-points): 44 s on 4 vCPUs (AMD EPYC).", "Together these used 9.6 vCPU-minutes."]}}